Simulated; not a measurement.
{"molecule": "GaF2", "what": "The cross section and rate for the ionisation of gallium difluoride by electrons, with its polarisability, in the gas", "formula": "F2Ga", "about": "Each species is calculated as one molecule in vacuum, in its lowest form found. Molecules are chosen to fill series, and some have never been made.", "series": ["The ions of MF2, in the gas", "The ions of GaFX, in the gas", "The ions of GaX2, in the gas", "The ions of GaH₂₋ₙFₙ, in the gas", "The ions of GaMe₂₋ₙFₙ, in the gas", "The ions of GaFₙ, in the gas", "The ions of GaF₂₋ₙClₙ, in the gas", "The ions of GaF₂₋ₙBrₙ, in the gas", "The ions of GaF₂₋ₙIₙ, in the gas", "The ions of GaF₂₋ₙ(NH2)ₙ, in the gas", "The ions of GaF₂₋ₙ(OH)ₙ, in the gas"], "method": {"structure": "The lowest form found of the neutral, a doublet, from starts that the learned potential OrbMol-v2 proposed. It was relaxed in ωB97X-D3(BJ), in PySCF.", "cross_section": "The binary-encounter-Bethe (BEB) model of Kim and Rudd (Phys. Rev. A 50, 3954), a formula with no fitted constant, on the binding and kinetic energies of Hartree–Fock orbitals from PySCF 2.15.1. Those are in def2-TZVP. The level with the largest share (98%) of the orbital that ωB97X-D3(BJ)'s ion lacks is moved to ωB97M-V's vertical ionisation energy, as is any that lies above that, and the others keep Hartree–Fock's energies, which are often too deep. The rates depend strongly on those levels, so they're rougher than the peak. It's the total over all the ions that a collision gives, but leaves out excitation followed by autoionisation. Orbitals of like energies are listed together. Atoms beyond Ne have that basis uncontracted, and SBKJC core potentials, after Huo and Kim (Chem. Phys. Lett. 319, 576). Ionisation from those cores is left out.", "on_G₀W₀'s_levels": "The same sum, on ωB97X-D3(BJ)'s orbitals in that basis, with their binding energies from PySCF's G₀W₀ (density-fitted, by analytic continuation), and with no level moved. Each estimates a band of the photoelectron spectrum, without spin–orbit coupling, though beyond about 20 eV a real band often breaks up into satellites. Levels that DFT puts deeper than 40 eV only keep DFT's energies, and are marked so. A level's make-up is Löwdin's, in the free atoms' orbitals. Each spin has levels of its own, which only roughly stand for the ion's multiplets.", "dipole_and_polarisability": "ωB97M-V without its VV10 term, in PySCF, with all electrons in x2c-TZVPPall and diffuse functions. The polarisability is the electronic part alone, from the dipole in small static fields."}, "checks_against_measurements": ["On 13 measured peak cross sections of main-group molecules (etchants, CO2 and halides of Si, Ga, Ge and Sn), BEB on Hartree–Fock's levels is off by a mean of 1.54 Å² (20.6%), and it misses the limits that were set beforehand (20% in values, 50% in their differences, and 85% of those with the right sign). Its mean signed error is -9.8%, and its largest is 3.71 Å². Its differences between related molecules are 38% off, and 10 of the 11 that are clearly not zero have the right sign. On those 13, BEB on G₀W₀'s levels is off by 22.7%, and misses the limits too. On 7 more (alcohols, oxides of nitrogen and C2H2), which are too few to judge, the two are off by 12.5% and 20.6%, or 16.1% and 19.5% with a rough value for SiMe4.", "The rates, and the cross sections away from the peak, aren't checked.", "On 240 measured photoelectron bands up to 20 eV, of 50 small closed-shell molecules with no metal (matched in order), G₀W₀ is off by a mean of 0.24 eV (1.6%) and at most 1.0 eV, which passes the limit of 3% that was set beforehand. On 58 measured first bands of closed shells, many with heavy atoms, G₀W₀ is off by a mean of 0.15 eV (1.3%) and at most 0.5 eV, which passes the limit of 3% that was set beforehand. Radicals' aren't checked.", "On 16 measured polarisabilities (of hydrides, halides, three metallocenes and OsO4), ωB97M-V is off by a mean of 0.31 Å³ (3.6%), which passes the limit of 6% that was set beforehand, as do its trends. It had no case like this one, so this counts as unchecked."], "vertical_ionisation_energy_eV": {"ωB97M-V": 10.5, "PBE0-D3(BJ)": 10.54, "r²SCAN-D4": 10.59, "B2GP-PLYP-D3(BJ)": 10.46, "CCSD(T)": 10.44}, "Hartree–Fock_orbitals_[binding_eV,kinetic_eV,electrons]": [[10.9, 36.3, 1, "moved to the ionisation energy"], [16.4, 87.5, 4], [16.7, 80.9, 4], [17.0, 82.0, 1], [17.8, 85.7, 1], [18.2, 72.8, 1], [19.2, 72.6, 1], [33.6, 350.0, 10], [41.7, 108.0, 4], [124.8, 166.6, 6], [180.8, 88.5, 2], [714.4, 1013.4, 4]], "BEB_cross_section_Å²": {"12 eV": 0.0829, "15 eV": 0.246, "20 eV": 0.83, "30 eV": 2.17, "50 eV": 3.62, "70 eV": 4.27, "100 eV": 4.58, "200 eV": 4.28, "500 eV": 2.97, "1000 eV": 1.96}, "its_peak": {"eV": 114, "Å²": 4.6}, "BEB_rate_coefficient_for_Maxwellian_electrons_m³_per_s": {"kT = 2 eV": {"value": 4.4e-17, "with_the_methods'_highest_and_lowest_ionisation_energies": [4.1e-17, 4.5e-17]}, "kT = 3 eV": {"value": 4.1e-16, "with_the_methods'_highest_and_lowest_ionisation_energies": [3.9e-16, 4.1e-16]}, "kT = 5 eV": {"value": 3.2e-15, "with_the_methods'_highest_and_lowest_ionisation_energies": [3.2e-15, 3.3e-15]}, "kT = 10 eV": {"value": 2.1e-14, "with_the_methods'_highest_and_lowest_ionisation_energies": [2.1e-14, 2.1e-14]}}, "on_G₀W₀'s_levels": {"G₀W₀_levels_[binding_eV,kinetic_eV,electrons,make-up]": [[10.4, 47.5, 1, "53% Ga 4s, 25% F 2p"], [14.4, 89.8, 4, "99% F 2p"], [14.8, 82.6, 4, "92% F 2p"], [15.0, 82.3, 1, "92% F 2p"], [15.7, 89.1, 1, "93% F 2p"], [16.6, 71.1, 1, "74% F 2p, 20% Ga 4s"], [17.3, 69.8, 1, "70% F 2p, 24% Ga 4s"], [28.2, 350.7, 8, "98% Ga 3d"], [28.5, 353.1, 2, "100% Ga 3d"], [35.8, 108.2, 4, "88% F 2s"], [106.6, 165.5, 6, "100% Ga 3p", "DFT's"], [157.5, 87.8, 2, "100% Ga 3s", "DFT's"], [673.0, 1012.9, 4, "100% F 1s", "DFT's"]], "BEB_cross_section_Å²": {"12 eV": 0.0763, "15 eV": 0.257, "20 eV": 1.21, "30 eV": 2.73, "50 eV": 4.41, "70 eV": 5.11, "100 eV": 5.43, "200 eV": 5.03, "500 eV": 3.47, "1000 eV": 2.28}, "its_peak": {"eV": 112, "Å²": 5.44}, "BEB_rate_coefficient_for_Maxwellian_electrons_m³_per_s": {"kT = 2 eV": 5.1e-17, "kT = 3 eV": 5.2e-16, "kT = 5 eV": 4.2e-15, "kT = 10 eV": 2.7e-14}, "agreement": "Its first level, at 10.39 eV, is 1% below ωB97M-V's vertical ionisation energy. Its peak is 18% above that on Hartree–Fock's levels, and its rate at kT = 3 eV is 28% above theirs."}, "in_ωB97M-V": {"dipole_moment_D": 2.57, "mean_polarisability_Å³": 4.45}, "atoms_in_ωB97X-D3(BJ)_Å": "Ga 0.000 0.000 0.000; F 1.328 -1.154 -0.058; F -0.382 0.687 1.575", "run_times": ["ωB97X-D3(BJ) relaxations of a neutral species, with its vibrations, and its single points in four functionals and with spin–orbit coupling, and its ions at that structure, its Hartree–Fock orbitals and its dipole in small fields, in PySCF (3 atoms): 103 s on 4 vCPUs (AMD EPYC).", "ωB97X-D3(BJ) single points of a neutral and its cation, with the neutral's Hartree–Fock orbitals and G0W0 levels, in PySCF (3 atoms): 31 s on 4 vCPUs (AMD EPYC)."]}